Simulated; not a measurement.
{"formula": "Cr5C2", "space_group": "C2/c", "property": "orbital make-up of the electronic states", "method": {"name": "r²SCAN, with Löwdin's projections of the states", "program": "our DFT code", "known_error": "In our tests on 61 crystals, our DFT code and VASP agreed within 0.05 eV on a centre and 1 point on a share nine times in ten, but another choice of orbitals often changes a share by 10 to 60% of itself, and typically moves a centre by 0.1 eV, or by 0.3 for an early metal's d and 0.7 for a metal's p."}, "notes": ["Our DFT code projects the states on free atoms' orbitals, made orthogonal by Löwdin's method, and our own script averages over energy, so counts and shares are approximate.", "A shell's centre is the mean energy of the middle 80% of its filled states, over all its element's atoms, and its marks are the means around their 10% and 90% points. Its count includes its share of the bonds, so a formally empty shell has one too.", "Energies are from the Fermi level, and states are counted down to −17 eV. A shell may have gaps between its marks, so its centre is a mean and needn't be a level. Weight in a distant band can pull a mark far out, and the centre too.", "Densities of states are of both spins, and are converged to about 5%, except beside narrow peaks and in dips. Those at the Fermi level are averaged over about 0.1 eV, so beside a steep edge they take in its tail.", "The rest of the states lies in shells that aren't named, such as most elements' outer s, or in no orbital, as between the atoms. Most metals' empty p shells aren't projected on, so their neighbours' counts and shares take in part of that weight.", "The remaining notes are on the crystal's structure and ground state.", "r²SCAN puts the magnetic metals Cr, Fe and Co too low in energy beside many of their compounds, so one that has been made can seem unstable, most of all where that element is among its competing phases.", "r²SCAN can give a metal moments that are too large, or that the real one lacks, and can choose the wrong order."], "caution": "The crystal's structure or ground state is in some doubt; see the notes after the results.", "values": {"filled_shells": {"Cr 3d": {"electrons_per_atom": 5.1, "centre_eV": -2.52, "lower_mark_eV": -5.9, "upper_mark_eV": -0.6}, "C 2p": {"electrons_per_atom": 3.3, "centre_eV": -5.11, "lower_mark_eV": -6.8, "upper_mark_eV": -2.7}}, "states_at_the_fermi_level_per_eV_per_atom": 0.64, "mean_states_per_eV_per_atom_in_ranges_from_the_fermi_level": {"−1.5 to 0 eV": 0.81, "−0.3 to 0 eV": 0.66, "0 to 0.3 eV": 0.64, "0 to 1.5 eV": 0.94}, "shares_at_the_fermi_level_percent": {"Cr 3d": 93, "C 2p": 3, "the rest": 4}, "states_at_the_fermi_level_per_eV_per_atom_of_its_element": {"Cr 3d": 0.82, "C 2p": 0.077}}, "structure": {"cell": {"a": 11.501, "b": 4.608, "c": 5.157, "beta": 97.51}, "sites": [["Cr", "4e", 0, 0.0931, 0.25], ["Cr", "8f", 0.0996, 0.4094, 0.924], ["Cr", "8f", 0.2194, 0.0924, 0.3103], ["C", "8f", 0.1125, 0.1874, 0.5876]], "relaxed_in": "r²SCAN", "starting_structure": "a calculated one from the Alexandria database"}, "ground_state": {"method": "r²SCAN", "program": "our DFT code", "energy_above_hull_meV_per_atom": 90, "magnetic_order": "ferrimagnetic", "kind_of_order_is_decided_in_this_method": false}, "notes_on_the_results": {"notes": ["Within 1.5 eV of the Fermi level the density of states, per eV and atom and averaged over about 0.1 eV, is highest (1.12) at −1.45 eV. Within 1.5 eV of the Fermi level it is lowest (0.63) at −0.80 eV.", "The remaining notes are on the crystal's structure and ground state.", "The magnetic order is undecided, since the lowest states are too close to rank with confidence."]}, "run_times": {"this_property": ["Our DFT code, r²SCAN single point with density of states (14 atoms, 448 k-points, 2,925-point k-mesh for the density of states, spin-polarised): 2.1 min on 16 vCPUs (AMD EPYC)."]}}